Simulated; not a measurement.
{"formula": "MoSe2Cl12", "space_group": "Fdd2", "property": "magnetic ground state among collinear orders", "method": {"name": "r²SCAN+U+rVV10 (U = 2.7 eV on Mo)", "program": "dft", "known_error": "On oxides and halides with a U in our tests, it told rightly whether a magnet has a net moment or is an antiferromagnet in 158 of 184, missed measured ordered moments by 0.3 μB on average, and gave an order to 10 of 11 that really have none. Its competing phases and elements may have used any of our builds. Put on one zero, their energies agreed within 0.13 meV per atom in nine of ten, but about one magnetic run in fifty ended in another state."}, "notes": ["The moments are spins alone, and a site's is that within a sphere whose radius is about 0.4 of its atom's shortest bond. That holds only a third to three quarters of a 4d or 5d ion's spin."], "caution": "Some of these results are doubtful; see the notes after them.", "structure": {"cell": {"a": 11.507, "b": 12.526, "c": 21.282}, "sites": [["Mo", "8a", 0, 0, 0], ["Se", "16b", 0.0086, 0.2208, 0.5817], ["Cl", "16b", 0.1162, 0.1652, 0.5038], ["Cl", "16b", 0.1206, 0.1595, 0.6577], ["Cl", "16b", 0.1191, 0.1609, 0.9997], ["Cl", "16b", 0.1199, 0.4248, 0.5801], ["Cl", "16b", 0.12, 0.4059, 0.079], ["Cl", "16b", 0.1207, 0.4196, 0.4231]], "relaxed_in": "r²SCAN+U+rVV10 (U = 2.7 eV on Mo)", "starting_structure": "a measured one from the Crystallography Open Database"}, "values": {"magnetic_order": "ferromagnetic", "kind_of_order_is_decided_in_this_method": false, "net_moment_μB_per_formula_unit": 2.0, "magnetisation_T": 0.061, "site_moments_μB": {"Mo": 1.42}, "list_of_orders": [{"order": "parallel spins", "energy_meV_per_magnetic_atom": 0}, {"order": "spins opposed in 1/4 of the Mo–Mo pairs at 6.81 Å", "energy_meV_per_magnetic_atom": 0.1}, {"order": "spins opposed in half of the Mo–Mo pairs at 6.81 Å", "energy_meV_per_magnetic_atom": 0.1}, {"order": "spins opposed in 3/4 of the Mo–Mo pairs at 6.81 Å", "energy_meV_per_magnetic_atom": 0.3}, {"order": "spins opposed in all of the Mo–Mo pairs at 6.81 Å", "energy_meV_per_magnetic_atom": 0.6}]}, "ground_state": {"method": "r²SCAN+U+rVV10", "program": "dft", "energy_above_hull_meV_per_atom": 0}, "notes_on_the_results": {"notes": ["By their coarse meshes of k-points, the list's energies can be several meV off.", "The lowest orders that were compared lie within 1 meV per magnetic atom of each other, so in this method the crystal would order only below about 10 K, if at all, unless other pairs of spins couple more strongly.", "The magnetic order is undecided, since the lowest states are too close to rank with confidence. One of them has opposed spins and no net moment, and the values are for another.", "This is the lowest state found from six collinear starts. The list's distances and energies, per Mo, are from rougher runs with fewer k-points, on the structure relaxed from parallel spins. With the full k-points, and relaxed only where that promised a gain, the best other state lies 0.1 meV per Mo higher. In the rougher runs, an opposed order at +0.6 meV per Mo has a gap in r²SCAN+U+rVV10 that is 0.14 eV wider than parallel spins'. The list leaves out the state without moments, which lies at +1250.", "The electrons with a U may settle in several states, and this is the lowest that a search found in this cell.", "The gap in r²SCAN+U+rVV10 may be too narrow, but a U on Mo or W can also open a gap in a crystal that is really a metal."]}}